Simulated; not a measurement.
{"formula": "EuNb8O14", "space_group": "Pbam", "property": "relaxed structure and formation energy", "method": {"name": "r²SCAN", "program": "dft", "known_error": "On oxides and halides in our tests, it missed measured formation enthalpies by 0.07 eV per atom and volumes by 1% on average. Its competing phases and elements may have used any of our builds. Put on one zero, their energies agreed within 0.13 meV per atom in nine of ten, but about one magnetic run in fifty ended in another state."}, "notes": ["A learned potential took the relaxation's first steps, and DFT finished it. No distortion of lower symmetry was looked for, except any that an order of spins or orbitals brings, so the crystal may be unstable against one.", "The hull is built from a list of measured and predicted phases of these elements, in the same method. Most of those were relaxed by a learned potential and then loosely by DFT, which in a few left the potential's cell as it was.", "In our tests the cohesive energies of 22 transition metals missed by 0.4 eV per atom on average, and a compound carries its elements' errors in proportion.", "The states at the Fermi level are averaged over about 0.1 eV.", "A label such as Nb1 counts that element's sites, in the structure's order.", "The formation energy is relative to distorted bcc Eu (antiferromagnetic in r²SCAN), bcc Nb and O₂ molecules.", "Our list of phases has no other structure of this formula, so none was compared.", "r²SCAN can make the volume of a compound of divalent Eu 5% too small.", "r²SCAN can choose the wrong magnetic order in a metal."], "caution": "Some of these results are doubtful; see the notes after them.", "structure": {"cell": {"a": 9.222, "b": 10.292, "c": 5.949}, "sites": [["Eu", "2a", 0, 0, 0], ["Nb", "4g", 0.1197, 0.3352, 0], ["Nb", "4h", 0.1161, 0.8369, 0.5], ["Nb", "8i", 0.1258, 0.5766, 0.2312], ["O", "2b", 0, 0, 0.5], ["O", "2d", 0, 0.5, 0.5], ["O", "4g", 0.2344, 0.1504, 0], ["O", "4h", 0.2335, 0.6805, 0.5], ["O", "8i", 0.0053, 0.7535, 0.2463], ["O", "8i", 0.2379, 0.9141, 0.2456]], "relaxed_in": "r²SCAN", "before_relaxation": {"source": "a calculated one from the Materials Project", "space_group": "Pbam", "cell": {"a": 9.262, "b": 10.386, "c": 6.002}, "sites": [["Eu", "2a", 0, 0, 0], ["Nb", "4g", 0.1202, 0.3359, 0], ["Nb", "4h", 0.1154, 0.8365, 0.5], ["Nb", "8i", 0.1262, 0.5766, 0.231], ["O", "2b", 0, 0, 0.5], ["O", "2d", 0, 0.5, 0.5], ["O", "4g", 0.2329, 0.1502, 0], ["O", "4h", 0.2354, 0.6803, 0.5], ["O", "8i", 0.0046, 0.753, 0.2461], ["O", "8i", 0.2365, 0.9144, 0.2443]]}}, "values": {"formation_energy_eV_per_atom": -2.76, "energy_above_hull_meV_per_atom": 0, "cohesive_energy_eV_per_atom": 6.82, "band_gap_eV": 0.0, "states_at_fermi_level_per_eV_per_atom": 0.18, "unenhanced_sommerfeld_coefficient_mJ_per_K2_per_mol_of_atoms": 0.42, "density_g_per_cm3": 6.58, "volume_Å3_per_atom": 12.27, "magnetic_order": "ferromagnetic", "kind_of_order_is_decided_in_this_method": false, "net_moment_μB_per_formula_unit": 6.93, "dimensions_of_bonding": 3, "is_polar": false, "nearest_neighbours_Å": {"Nb–O": 1.94, "Eu–O": 2.66}, "neighbours": {"Eu": "12 O at 2.66 to 2.97 Å [EuO₁₂ cuboctahedron]", "Nb1 and Nb3": "5 O at 2.03 to 2.18 Å and 4 Nb at 2.75 to 2.84 Å [NbO₅ square pyramid]", "Nb2": "6 O at 1.94 to 2.05 Å [NbO₆ octahedron, angles 84 to 97°]", "O1": "2 Nb at 1.99 Å (180° apart) and 2 Eu at 2.97 Å", "O2": "4 Nb at 2.13 Å", "O3, O5 and O6": "3 Nb at 2.02 to 2.18 Å and 1 Eu at 2.66 to 2.93 Å", "O4": "3 Nb (1 at 1.94 and 2 at 2.17 Å)"}, "shortest_distances_of_other_pairs_Å": {"Eu–Nb": 3.58}, "lowest_mixture_of_other_formulas": [{"formula": "Nb2O3", "space_group": "R-3", "share_of_atoms": 0.435, "formation_energy_eV_per_atom": -2.586, "structure_is_by_analogy": true}, {"formula": "EuNb2O6", "space_group": "Pnma", "share_of_atoms": 0.391, "formation_energy_eV_per_atom": -3.135, "structure_is_by_analogy": true}, {"formula": "NbO", "space_group": "Pm-3m", "share_of_atoms": 0.174, "formation_energy_eV_per_atom": -2.218, "structure_is_from": "the Materials Project"}], "energy_above_that_mixture_meV_per_atom": -23}, "notes_on_the_results": {"notes": ["Another state ties with parallel spins, which are shown by convention.", "Through its 12 O, Eu shares faces with 6 Nb, edges with 6 Nb, and corners with 2 Eu and 4 Nb. Through its 5 O, Nb1 shares a face with 1 Eu, an edge with 1 Eu, and corners with 10 Nb (Nb–O–Nb 83 to 176°). Through its 6 O, Nb2 shares faces with 2 Eu, edges with 2 Nb, and corners with 7 Nb (Nb–O–Nb 132 to 180°). Through its 5 O, Nb3 shares edges with 1 Eu and 2 Nb, and corners with 1 Eu and 7 Nb (Nb–O–Nb 83 to 180°).", "The relaxed crystal is itself among the listed phases, one from the Materials Project, and the Materials Project or the COD lists a sample in its space group.", "The magnetic order is undecided, since the lowest states are too close to rank with confidence.", "Any gap is under 0.05 eV, as the valence and conduction bands touch or nearly do. They are at most 0.01 eV apart. r²SCAN puts europium's filled 4f states too high, which often closes a gap, and then makes its magnetic order unreliable. In that functional the crystal's electrons nearly fill whole bands, so the real one may well be a semiconductor."]}, "run_times": {"relaxation_and_ground_state": ["The learned potential PET-OMat, first guess at the structure, which DFT may not use (46 atoms): 13 s on 4 vCPUs (Intel Xeon).", "r²SCAN single point, 15 runs (spin-polarised): from 25 s (46 atoms, 16 k-points) to 1.8 min (46 atoms, 168 k-points) on 16 vCPUs (AMD EPYC), summing to 14 min.", "r²SCAN single point, 6 runs (46 atoms, spin-polarised, light settings): from 79 s to 3.1 min (both of those: 54 k-points) on 4 vCPUs, summing to 12 min.", "r²SCAN relaxation (46 atoms, 72 k-points, spin-polarised, 8 steps): 80 s on 16 vCPUs (AMD EPYC).", "r²SCAN single point with band energies (46 atoms, 168 k-points, bands at 114 k-points, spin-polarised): 7 s on one H100 GPU.", "r²SCAN single point with band energies (46 atoms, 168 k-points, bands at 46 k-points, spin-polarised): 1.8 min on 16 vCPUs (AMD EPYC).", "Together these used 5.4 vCPU-hours and 7 s of an H100."]}}